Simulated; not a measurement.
{"formula": "MnF2", "space_group": "P4_2/mnm", "property": "the gap in a hybrid made for molecules, with unscreened exchange at long range", "method": {"name": "a long-range corrected hybrid, starting from the crystal as relaxed in r²SCAN+U (U = 1.7 eV on Mn)", "program": "dft", "settings": {"hybrid": "CAM-B3LYP"}, "run_in": "CAM-B3LYP", "as_run": ["The DFT code calculated the crystal as relaxed in r²SCAN+U, with no atom moved and in its magnetic order, in CAM-B3LYP, which has 19% exact exchange at short range and 65% at long range, with parameters fitted to molecules."], "in_general": "CAM-B3LYP (Yanai et al., 2004) and LC-ωPBE (Vydrov and Scuseria, 2006) lack a crystal's screening. Spin–orbit coupling and zero-point motion are left out. Allowing for those, in our tests CAM-B3LYP's gaps were 1 to 3 eV too wide in semiconductors and main-group oxides, and LC-ωPBE's 4 to 5, reaching 5 and 7 with partly filled d shells. CAM-B3LYP was within about 1 eV in alkali halides and alkaline-earth fluorides. The DFT code gives the levels and the moments. Our own scripts find the band edges, taking levels between the k-mesh's points from a like hybrid of shorter range."}, "notes": ["The DFT code calculated the crystal as relaxed in r²SCAN+U, with no atom moved and in its magnetic order, in CAM-B3LYP, which has 19% exact exchange at short range and 65% at long range, with parameters fitted to molecules."], "values": {"band_gap_by_CAM-B3LYP_in_eV": 7.93}, "structure": {"cell": {"a": 4.887, "c": 3.319}, "sites": [["Mn", "2a", 0, 0, 0], ["F", "4f", 0.3051, 0.3051, 0]], "relaxed_in": "r²SCAN+U (U = 1.7 eV on Mn)", "starting_structure": "a measured one from the Crystallography Open Database"}, "notes_on_the_results": {"notes": ["Band gap (CAM-B3LYP): 7.93 eV, indirect, from X to Γ. The least direct gap is 7.97 eV, at Γ. r²SCAN+U's own gap is 3.65 eV, and its least direct gap is 3.69 eV.", "Moments in CAM-B3LYP: Mn 4.27 (4.26 before) μB, with a net moment of 0.00 μB per formula unit."]}, "run_times": {"this_calculation": ["CAM-B3LYP single point (6 atoms, 64 k-points, spin-polarised): 41 s on 16 vCPUs (Intel Xeon).", "The DFT code, double-range-separated hybrid single point with band energies (6 atoms, 64 k-points, bands at 2 k-points, spin-polarised): 19 s on 16 vCPUs (Intel Xeon).", "Together these used 16 vCPU-minutes."]}}